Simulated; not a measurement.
{"material": "amorphous Ti₀.₈La₀.₂O₁.₃₈N₀.₃₅ on 4H-SiC", "family": "amorphous insulators on GaN and silicon carbide", "design": {"channel": "4H-SiC", "host": "Ti", "guest": "La", "share": 0.2, "nitrogen": 0.2}, "what": "one periodic stack of amorphous Ti₀.₈La₀.₂O₁.₃₈N₀.₃₅ and 4H-SiC(0001), with two interfaces", "formula": "La7Ti29C120H24N15O58Si120", "method": "Quenched from the melt with the learned potential PET-MAD, and partly relaxed in r²SCAN with the channel's inner planes held. The barriers use this stack's line-up, HSE06 edges for the channel, and dielectric-dependent PBE0 edges for the vibrating glass. The channel is two mirrored halves, whose backs are capped with hydrogen and face each other across a gap.", "check_against_measurements": {"summary": "Barriers for holes were compared with 18 photoemission values from three groups, mostly of simple oxides on GaN. A change of insulator within one group's values was 0.63 eV off, against 1.03 eV for predicting no change, but among the metal oxides alone it was hardly better than predicting no change. Barriers for electrons failed the same check (1.6 eV off, no better than no change), and oxynitrides, the interface's own dipole and the other properties are unchecked.", "properties": {"barrier for holes": {"bar": "missed, with an error in a change of 0.63 eV, where 0.5 was allowed and predicting no change gives 1.03", "least_change_taken_as_resolved": "0.65 eV"}}, "failed": {"barrier for electrons": "an error in a change of 1.63 eV, against a bar of 0.50 and 1.60 for predicting no change"}}, "known_limit": "Against 12 measured cases on GaN and SiC, ten of this method's conduction edges were within about 0.8 eV, as often high as low. MgO's was about 3 eV too low, and that of an oxide of Al and Ti 1.5 eV too high. So a change in the barrier for electrons between insulators was no better than predicting none.", "caveats": ["By our own rule, a cell is partly crystallised if its cations' strongest Bragg peak is over half a perfect crystal's. Glassy ones have 0.15 to 0.4 of it, and some lie between.", "The hybrid's gaps of these glasses can miss those of real films by about 2 eV either way. Silica's is 9.9 eV against a measured 8.9 (Afanas'ev and Stesmans, 2000), and MgO's barriers on GaN are 2.3 eV for holes and 0.1 for electrons, against a measured 1.2 and 2.8 (Supardan and colleagues, 2019)."], "quench_ps": 14.1, "partly_crystallised": false, "strongest_bragg_peak_of_the_cations": 0.266, "barriers_ev": {"electrons": -0.85, "holes": 1.27}, "r2scan_gap_at_one_k_point_ev": 1.333, "largest_force_left_ev_angstrom": 0.203, "structure_from_learned_potential": {"lattice_angstrom": [[9.228, 5.328, 0.0], [-9.228, 5.328, 0.0], [0.0, 0.0, 44.814]], "sites_fractional": [["Si", 0.002, 0.5104, 0.6131], ["Si", 0.1723, 0.8389, 0.611], ["Si", 0.0071, 0.0031, 0.6123], ["Si", 0.1704, 0.3399, 0.6119], ["Si", 0.3345, 0.6702, 0.6108], ["Si", 0.3374, 0.1711, 0.6111], ["Si", 0.5007, 0.5072, 0.6118], ["Si", 0.6655, 0.8357, 0.6105], ["Si", 0.5015, 0.004, 0.6105], ["Si", 0.6686, 0.3362, 0.6106], ["Si", 0.8305, 0.6699, 0.6132], ["Si", 0.8298, 0.1635, 0.6126], ["C", 0.1683, 0.6703, 0.5971], ["C", 0.3367, 0.0054, 0.5967], ["C", 0.17, 0.172, 0.598], ["C", 0.3345, 0.5037, 0.597], ["C", 0.5, 0.837, 0.5969], ["C", 0.5019, 0.3391, 0.598], ["C", 0.6668, 0.6698, 0.5972], ["C", 0.8373, 0.0018, 0.5984], ["C", 0.6687, 0.169, 0.597], ["C", 0.8344, 0.5047, 0.5983], ["C", 0.0011, 0.8343, 0.5983], ["C", 0.9985, 0.3363, 0.6], ["Si", 0.1666, 0.667, 0.5553], ["Si", 0.3338, 0.0008, 0.555], ["Si", 0.1671, 0.1675, 0.5556], ["Si", 0.3336, 0.5005, 0.5552], ["Si", 0.4996, 0.8338, 0.555], ["Si", 0.5001, 0.3345, 0.5555], ["Si", 0.6667, 0.6669, 0.5554], ["Si", 0.8344, 0.0003, 0.5557], ["Si", 0.6672, 0.1669, 0.5551], ["Si", 0.8339, 0.5012, 0.5558], ["Si", 0.9997, 0.8331, 0.5558], ["Si", 0.9994, 0.3339, 0.5563], ["C", 0.1667, 0.5, 0.5414], ["C", 0.3333, 0.8333, 0.5414], ["C", 0.1667, 1.0, 0.5414], ["C", 0.3333, 0.3333, 0.5414], ["C", 0.5, 0.6667, 0.5414], ["C", 0.5, 0.1667, 0.5414], ["C", 0.6667, 0.5, 0.5414], ["C", 0.8333, 0.8333, 0.5414], ["C", 0.6667, 1.0, 0.5414], ["C", 0.8333, 0.3333, 0.5414], ["C", 0.0, 0.6667, 0.5414], ["C", 0.0, 0.1667, 0.5414], ["Si", 0.1667, 0.5, 0.4991], ["Si", 0.3333, 0.8333, 0.4991], ["Si", 0.1667, 1.0, 0.4991], ["Si", 0.3333, 0.3333, 0.4991], ["Si", 0.5, 0.6667, 0.4991], ["Si", 0.5, 0.1667, 0.4991], ["Si", 0.6667, 0.5, 0.4991], ["Si", 0.8333, 0.8333, 0.4991], ["Si", 0.6667, 1.0, 0.4991], ["Si", 0.8333, 0.3333, 0.4991], ["Si", 0.0, 0.6667, 0.4991], ["Si", 0.0, 0.1667, 0.4991], ["C", 0.1667, 0.6667, 0.4851], ["C", 0.3333, 0.0, 0.4851], ["C", 0.1667, 0.1667, 0.4851], ["C", 0.3333, 0.5, 0.4851], ["C", 0.5, 0.8333, 0.4851], ["C", 0.5, 0.3333, 0.4851], ["C", 0.6667, 0.6667, 0.4851], ["C", 0.8333, 0.0, 0.4851], ["C", 0.6667, 0.1667, 0.4851], ["C", 0.8333, 0.5, 0.4851], ["C", 0.0, 0.8333, 0.4851], ["C", 0.0, 0.3333, 0.4851], ["Si", 0.1667, 0.6667, 0.4429], ["Si", 0.3333, 0.0, 0.4429], ["Si", 0.1667, 0.1667, 0.4429], ["Si", 0.3333, 0.5, 0.4429], ["Si", 0.5, 0.8333, 0.4429], ["Si", 0.5, 0.3333, 0.4429], ["Si", 0.6667, 0.6667, 0.4429], ["Si", 0.8333, 0.0, 0.4429], ["Si", 0.6667, 0.1667, 0.4429], ["Si", 0.8333, 0.5, 0.4429], ["Si", 0.0, 0.8333, 0.4429], ["Si", 0.0, 0.3333, 0.4429], ["C", 1.0, 0.5, 0.429], ["C", 0.1667, 0.8333, 0.429], ["C", 0.0, 0.0, 0.429], ["C", 0.1667, 0.3333, 0.429], ["C", 0.3333, 0.6667, 0.429], ["C", 0.3333, 0.1667, 0.429], ["C", 0.5, 0.5, 0.429], ["C", 0.6667, 0.8333, 0.429], ["C", 0.5, 1.0, 0.429], ["C", 0.6667, 0.3333, 0.429], ["C", 0.8333, 0.6667, 0.429], ["C", 0.8333, 0.1667, 0.429], ["Si", 1.0, 0.5, 0.3868], ["Si", 0.1667, 0.8333, 0.3868], ["Si", 0.0, 0.0, 0.3868], ["Si", 0.1667, 0.3333, 0.3868], ["Si", 0.3333, 0.6667, 0.3868], ["Si", 0.3333, 0.1667, 0.3868], ["Si", 0.5, 0.5, 0.3868], ["Si", 0.6667, 0.8333, 0.3868], ["Si", 0.5, 1.0, 0.3868], ["Si", 0.6667, 0.3333, 0.3868], ["Si", 0.8333, 0.6667, 0.3868], ["Si", 0.8333, 0.1667, 0.3868], ["C", 0.1667, 0.6667, 0.3727], ["C", 0.3333, 0.0, 0.3727], ["C", 0.1667, 0.1667, 0.3727], ["C", 0.3333, 0.5, 0.3727], ["C", 0.5, 0.8333, 0.3727], ["C", 0.5, 0.3333, 0.3727], ["C", 0.6667, 0.6667, 0.3727], ["C", 0.8333, 0.0, 0.3727], ["C", 0.6667, 0.1667, 0.3727], ["C", 0.8333, 0.5, 0.3727], ["C", 0.0, 0.8333, 0.3727], ["C", 0.0, 0.3333, 0.3727], ["H", 0.1667, 0.6667, 0.3488], ["H", 0.3333, 0.0, 0.3488], ["H", 0.1667, 0.1667, 0.3488], ["H", 0.3333, 0.5, 0.3488], ["H", 0.5, 0.8333, 0.3488], ["H", 0.5, 0.3333, 0.3488], ["H", 0.6667, 0.6667, 0.3488], ["H", 0.8333, 0.0, 0.3488], ["H", 0.6667, 0.1667, 0.3488], ["H", 0.8333, 0.5, 0.3488], ["H", 0.0, 0.8333, 0.3488], ["H", 0.0, 0.3333, 0.3488], ["Si", 0.9981, 0.4978, 0.9986], ["Si", 0.1618, 0.8291, 0.9979], ["Si", 0.9989, 0.9974, 0.9993], ["Si", 0.1627, 0.3342, 0.0009], ["Si", 0.3296, 0.6663, 0.001], ["Si", 0.3293, 0.1731, 0.0005], ["Si", 0.4997, 0.5041, 0.9998], ["Si", 0.6667, 0.833, 0.0016], ["Si", 0.5014, 0.9985, 0.9994], ["Si", 0.6634, 0.3305, 0.9982], ["Si", 0.8345, 0.6687, 0.9992], ["Si", 0.8355, 0.1648, 0.999], ["C", 0.1632, 0.6659, 0.0136], ["C", 0.3307, 0.0006, 0.0118], ["C", 0.1615, 0.1664, 0.0144], ["C", 0.3312, 0.4999, 0.0143], ["C", 0.4984, 0.8317, 0.0146], ["C", 0.4997, 0.3357, 0.0138], ["C", 0.6674, 0.6668, 0.0143], ["C", 0.8337, 0.9992, 0.014], ["C", 0.6682, 0.1663, 0.013], ["C", 0.8314, 0.4989, 0.0126], ["C", 0.0005, 0.8331, 0.0139], ["C", 0.9969, 0.3329, 0.0141], ["Si", 0.1656, 0.6666, 0.0559], ["Si", 0.3325, 0.9999, 0.0552], ["Si", 0.1655, 0.1664, 0.0563], ["Si", 0.3331, 0.4999, 0.0563], ["Si", 0.4997, 0.8331, 0.0564], ["Si", 0.5004, 0.334, 0.0559], ["Si", 0.6669, 0.6664, 0.0562], ["Si", 0.8337, 0.0001, 0.0562], ["Si", 0.6673, 0.1669, 0.0555], ["Si", 0.833, 0.4996, 0.0553], ["Si", 0.0004, 0.8333, 0.0559], ["Si", 0.9991, 0.3333, 0.0561], ["C", 0.1667, 0.5, 0.0701], ["C", 0.3333, 0.8333, 0.0701], ["C", 0.1667, 1.0, 0.0701], ["C", 0.3333, 0.3333, 0.0701], ["C", 0.5, 0.6667, 0.0701], ["C", 0.5, 0.1667, 0.0701], ["C", 0.6667, 0.5, 0.0701], ["C", 0.8333, 0.8333, 0.0701], ["C", 0.6667, 1.0, 0.0701], ["C", 0.8333, 0.3333, 0.0701], ["C", 0.0, 0.6667, 0.0701], ["C", 0.0, 0.1667, 0.0701], ["Si", 0.1667, 0.5, 0.1124], ["Si", 0.3333, 0.8333, 0.1124], ["Si", 0.1667, 1.0, 0.1124], ["Si", 0.3333, 0.3333, 0.1124], ["Si", 0.5, 0.6667, 0.1124], ["Si", 0.5, 0.1667, 0.1124], ["Si", 0.6667, 0.5, 0.1124], ["Si", 0.8333, 0.8333, 0.1124], ["Si", 0.6667, 1.0, 0.1124], ["Si", 0.8333, 0.3333, 0.1124], ["Si", 0.0, 0.6667, 0.1124], ["Si", 0.0, 0.1667, 0.1124], ["C", 0.1667, 0.6667, 0.1264], ["C", 0.3333, 0.0, 0.1264], ["C", 0.1667, 0.1667, 0.1264], ["C", 0.3333, 0.5, 0.1264], ["C", 0.5, 0.8333, 0.1264], ["C", 0.5, 0.3333, 0.1264], ["C", 0.6667, 0.6667, 0.1264], ["C", 0.8333, 0.0, 0.1264], ["C", 0.6667, 0.1667, 0.1264], ["C", 0.8333, 0.5, 0.1264], ["C", 0.0, 0.8333, 0.1264], ["C", 0.0, 0.3333, 0.1264], ["Si", 0.1667, 0.6667, 0.1686], ["Si", 0.3333, 0.0, 0.1686], ["Si", 0.1667, 0.1667, 0.1686], ["Si", 0.3333, 0.5, 0.1686], ["Si", 0.5, 0.8333, 0.1686], ["Si", 0.5, 0.3333, 0.1686], ["Si", 0.6667, 0.6667, 0.1686], ["Si", 0.8333, 0.0, 0.1686], ["Si", 0.6667, 0.1667, 0.1686], ["Si", 0.8333, 0.5, 0.1686], ["Si", 0.0, 0.8333, 0.1686], ["Si", 0.0, 0.3333, 0.1686], ["C", 1.0, 0.5, 0.1825], ["C", 0.1667, 0.8333, 0.1825], ["C", 0.0, 0.0, 0.1825], ["C", 0.1667, 0.3333, 0.1825], ["C", 0.3333, 0.6667, 0.1825], ["C", 0.3333, 0.1667, 0.1825], ["C", 0.5, 0.5, 0.1825], ["C", 0.6667, 0.8333, 0.1825], ["C", 0.5, 1.0, 0.1825], ["C", 0.6667, 0.3333, 0.1825], ["C", 0.8333, 0.6667, 0.1825], ["C", 0.8333, 0.1667, 0.1825], ["Si", 1.0, 0.5, 0.2247], ["Si", 0.1667, 0.8333, 0.2247], ["Si", 0.0, 0.0, 0.2247], ["Si", 0.1667, 0.3333, 0.2247], ["Si", 0.3333, 0.6667, 0.2247], ["Si", 0.3333, 0.1667, 0.2247], ["Si", 0.5, 0.5, 0.2247], ["Si", 0.6667, 0.8333, 0.2247], ["Si", 0.5, 1.0, 0.2247], ["Si", 0.6667, 0.3333, 0.2247], ["Si", 0.8333, 0.6667, 0.2247], ["Si", 0.8333, 0.1667, 0.2247], ["C", 0.1667, 0.6667, 0.2388], ["C", 0.3333, 0.0, 0.2388], ["C", 0.1667, 0.1667, 0.2388], ["C", 0.3333, 0.5, 0.2388], ["C", 0.5, 0.8333, 0.2388], ["C", 0.5, 0.3333, 0.2388], ["C", 0.6667, 0.6667, 0.2388], ["C", 0.8333, 0.0, 0.2388], ["C", 0.6667, 0.1667, 0.2388], ["C", 0.8333, 0.5, 0.2388], ["C", 0.0, 0.8333, 0.2388], ["C", 0.0, 0.3333, 0.2388], ["H", 0.1667, 0.6667, 0.2627], ["H", 0.3333, 0.0, 0.2627], ["H", 0.1667, 0.1667, 0.2627], ["H", 0.3333, 0.5, 0.2627], ["H", 0.5, 0.8333, 0.2627], ["H", 0.5, 0.3333, 0.2627], ["H", 0.6667, 0.6667, 0.2627], ["H", 0.8333, 0.0, 0.2627], ["H", 0.6667, 0.1667, 0.2627], ["H", 0.8333, 0.5, 0.2627], ["H", 0.0, 0.8333, 0.2627], ["H", 0.0, 0.3333, 0.2627], ["O", 0.2696, 0.7619, 0.9068], ["Ti", 0.5135, 0.2555, 0.7776], ["Ti", 0.0068, 0.8555, 0.9335], ["Ti", 0.9007, 0.5646, 0.8678], ["Ti", 0.585, 0.489, 0.7298], ["La", 0.898, 0.8859, 0.7421], ["O", 0.665, 0.8307, 0.9648], ["La", 0.1504, 0.5755, 0.8141], ["O", 0.1451, 0.8124, 0.9606], ["O", 0.9555, 0.2731, 0.7975], ["O", 0.2644, 0.5826, 0.8606], ["Ti", 0.1829, 0.9976, 0.6704], ["Ti", 0.1987, 0.842, 0.7738], ["O", 0.857, 0.1572, 0.9625], ["N", 0.5897, 0.8557, 0.9104], ["O", 0.8118, 0.1417, 0.6495], ["O", 0.3568, 0.0836, 0.7002], ["N", 0.5363, 0.2164, 0.8164], ["N", 0.6013, 0.1506, 0.7602], ["O", 0.1594, 0.3379, 0.9642], ["Ti", 0.4601, 0.0282, 0.7306], ["N", 0.4953, 0.5219, 0.9613], ["O", 0.6829, 0.4197, 0.753], ["O", 0.4741, 0.8763, 0.7017], ["O", 0.1053, 0.6527, 0.7716], ["N", 0.1952, 0.8543, 0.6491], ["O", 0.515, 0.4708, 0.8068], ["O", 0.0712, 0.449, 0.9098], ["O", 0.4164, 0.3564, 0.752], ["O", 0.3447, 0.1631, 0.6483], ["La", 0.9773, 0.3216, 0.6823], ["N", 0.7185, 0.1063, 0.8432], ["O", 0.6611, 0.3247, 0.6468], ["La", 0.4105, 0.0829, 0.9323], ["O", 0.8424, 0.6795, 0.9629], ["N", 0.0112, 0.5394, 0.6519], ["La", 0.5379, 0.9489, 0.8034], ["O", 0.5686, 0.6747, 0.8577], ["N", 0.8084, 0.668, 0.6515], ["O", 0.3261, 0.6694, 0.9642], ["O", 0.1594, 0.9648, 0.9097], ["O", 0.3597, 0.3782, 0.862], ["O", 0.673, 0.9157, 0.7579], ["Ti", 0.6306, 0.9733, 0.6732], ["Ti", 0.2459, 0.1705, 0.7289], ["Ti", 0.7703, 0.954, 0.9307], ["O", 0.0055, 0.4921, 0.9621], ["N", 0.5628, 0.1483, 0.8855], ["Ti", 0.3381, 0.3613, 0.9377], ["O", 0.4661, 0.8772, 0.859], ["O", 0.0418, 0.012, 0.6485], ["O", 0.2547, 0.3124, 0.7025], ["O", 0.3354, 0.086, 0.7564], ["O", 0.9184, 0.2767, 0.7357], ["O", 0.0684, 0.729, 0.698], ["Ti", 0.5388, 0.4957, 0.8482], ["O", 0.7679, 0.6536, 0.7094], ["O", 0.0938, 0.1499, 0.7547], ["Ti", 0.2197, 0.4063, 0.8801], ["O", 0.5481, 0.3721, 0.6971], ["Ti", 0.429, 0.5388, 0.7816], ["Ti", 0.4781, 0.6833, 0.942], ["N", 0.6503, 0.8369, 0.6486], ["Ti", 0.5311, 0.2193, 0.6761], ["Ti", 0.7454, 0.2886, 0.7334], ["Ti", 0.1812, 0.6823, 0.6705], ["La", 0.2381, 0.8852, 0.8666], ["Ti", 0.6654, 0.6952, 0.6725], ["O", 0.1525, 0.2642, 0.913], ["O", 0.421, 0.6801, 0.8002], ["Ti", 0.3264, 0.4792, 0.6792], ["O", 0.8479, 0.4359, 0.7031], ["N", 0.8864, 0.401, 0.8481], ["Ti", 0.0086, 0.2859, 0.9325], ["O", 0.0758, 0.2792, 0.8555], ["O", 0.2811, 0.8598, 0.8109], ["O", 0.507, 0.9936, 0.9637], ["O", 0.3871, 0.8647, 0.754], ["O", 0.3215, 0.1967, 0.9645], ["N", 0.6917, 0.4745, 0.8658], ["O", 0.1816, 0.3559, 0.6484], ["Ti", 0.9097, 0.2478, 0.8381], ["O", 0.515, 0.0145, 0.6475], ["O", 0.6515, 0.3238, 0.9619], ["Ti", 0.053, 0.2913, 0.7641], ["Ti", 0.1105, 0.6339, 0.9287], ["O", 0.0972, 0.0127, 0.7084], ["Ti", 0.4468, 0.7123, 0.8802], ["Ti", 0.6396, 0.0303, 0.8813], ["O", 0.4964, 0.5249, 0.6487], ["Ti", 0.6553, 0.2716, 0.8507], ["O", 0.0456, 0.871, 0.7729], ["O", 0.2041, 0.537, 0.6948], ["O", 0.4497, 0.3196, 0.9161], ["O", 0.5743, 0.6426, 0.7531], ["O", 0.3277, 0.6668, 0.6473], ["O", 0.4957, 0.6053, 0.7012], ["La", 0.6948, 0.5022, 0.928], ["O", 0.0384, 0.7012, 0.8444], ["O", 0.7126, 0.8753, 0.7026], ["N", 0.3851, 0.5531, 0.911], ["O", 0.2247, 0.4478, 0.773], ["Ti", 0.5568, 0.7994, 0.7301], ["N", 0.6403, 0.1564, 0.7015], ["O", 0.8387, 0.1249, 0.9076], ["Ti", 0.8888, 0.6041, 0.6846], ["N", 0.966, 0.6498, 0.9086], ["O", 0.9977, 0.9851, 0.9626], ["O", 0.8506, 0.8517, 0.9146]]}, "structure_after_r2scan": {"lattice_angstrom": [[9.228, 5.328, 0.0], [-9.228, 5.328, 0.0], [0.0, 0.0, 44.814]], "sites_fractional": [["Si", 0.0007, 0.5064, 0.613], ["Si", 0.1703, 0.8361, 0.6114], ["Si", 0.0057, 0.0012, 0.6118], ["Si", 0.1699, 0.3368, 0.6116], ["Si", 0.3336, 0.668, 0.6107], ["Si", 0.3366, 0.1684, 0.6108], ["Si", 0.4994, 0.5037, 0.6115], ["Si", 0.6651, 0.833, 0.6104], ["Si", 0.5008, 0.0014, 0.6105], ["Si", 0.6678, 0.3334, 0.6106], ["Si", 0.8299, 0.6669, 0.6131], ["Si", 0.8288, 0.1604, 0.6124], ["C", 0.1671, 0.668, 0.5972], ["C", 0.3355, 0.0024, 0.5969], ["C", 0.1696, 0.1698, 0.5977], ["C", 0.3337, 0.5016, 0.597], ["C", 0.4995, 0.8349, 0.5969], ["C", 0.5013, 0.3365, 0.598], ["C", 0.6659, 0.6671, 0.5971], ["C", 0.8364, 0.9997, 0.5981], ["C", 0.6678, 0.1667, 0.597], ["C", 0.8335, 0.5019, 0.5982], ["C", 0.0, 0.8323, 0.5982], ["C", 0.9981, 0.3335, 0.6], ["Si", 0.1663, 0.6668, 0.5553], ["Si", 0.3337, 0.0001, 0.5551], ["Si", 0.1673, 0.1672, 0.5554], ["Si", 0.3335, 0.5002, 0.5552], ["Si", 0.4996, 0.8335, 0.555], ["Si", 0.5, 0.334, 0.5554], ["Si", 0.6666, 0.6665, 0.5553], ["Si", 0.8341, 0.9998, 0.5556], ["Si", 0.667, 0.1665, 0.5551], ["Si", 0.8337, 0.5007, 0.5557], ["Si", 0.9995, 0.8326, 0.5558], ["Si", 0.9992, 0.3333, 0.5562], ["C", 0.1667, 0.5, 0.5414], ["C", 0.3333, 0.8333, 0.5414], ["C", 0.1667, 1.0, 0.5414], ["C", 0.3333, 0.3333, 0.5414], ["C", 0.5, 0.6667, 0.5414], ["C", 0.5, 0.1667, 0.5414], ["C", 0.6667, 0.5, 0.5414], ["C", 0.8333, 0.8333, 0.5414], ["C", 0.6667, 1.0, 0.5414], ["C", 0.8333, 0.3333, 0.5414], ["C", 0.0, 0.6667, 0.5414], ["C", 0.0, 0.1667, 0.5414], ["Si", 0.1667, 0.5, 0.4991], ["Si", 0.3333, 0.8333, 0.4991], ["Si", 0.1667, 1.0, 0.4991], ["Si", 0.3333, 0.3333, 0.4991], ["Si", 0.5, 0.6667, 0.4991], ["Si", 0.5, 0.1667, 0.4991], ["Si", 0.6667, 0.5, 0.4991], ["Si", 0.8333, 0.8333, 0.4991], ["Si", 0.6667, 1.0, 0.4991], ["Si", 0.8333, 0.3333, 0.4991], ["Si", 0.0, 0.6667, 0.4991], ["Si", 0.0, 0.1667, 0.4991], ["C", 0.1667, 0.6667, 0.4851], ["C", 0.3333, 0.0, 0.4851], ["C", 0.1667, 0.1667, 0.4851], ["C", 0.3333, 0.5, 0.4851], ["C", 0.5, 0.8333, 0.4851], ["C", 0.5, 0.3333, 0.4851], ["C", 0.6667, 0.6667, 0.4851], ["C", 0.8333, 0.0, 0.4851], ["C", 0.6667, 0.1667, 0.4851], ["C", 0.8333, 0.5, 0.4851], ["C", 0.0, 0.8333, 0.4851], ["C", 0.0, 0.3333, 0.4851], ["Si", 0.1667, 0.6667, 0.4429], ["Si", 0.3333, 0.0, 0.4429], ["Si", 0.1667, 0.1667, 0.4429], ["Si", 0.3333, 0.5, 0.4429], ["Si", 0.5, 0.8333, 0.4429], ["Si", 0.5, 0.3333, 0.4429], ["Si", 0.6667, 0.6667, 0.4429], ["Si", 0.8333, 0.0, 0.4429], ["Si", 0.6667, 0.1667, 0.4429], ["Si", 0.8333, 0.5, 0.4429], ["Si", 0.0, 0.8333, 0.4429], ["Si", 0.0, 0.3333, 0.4429], ["C", 1.0, 0.5, 0.429], ["C", 0.1667, 0.8333, 0.429], ["C", 0.0, 0.0, 0.429], ["C", 0.1667, 0.3333, 0.429], ["C", 0.3333, 0.6667, 0.429], ["C", 0.3333, 0.1667, 0.429], ["C", 0.5, 0.5, 0.429], ["C", 0.6667, 0.8333, 0.429], ["C", 0.5, 1.0, 0.429], ["C", 0.6667, 0.3333, 0.429], ["C", 0.8333, 0.6667, 0.429], ["C", 0.8333, 0.1667, 0.429], ["Si", 1.0, 0.5, 0.3868], ["Si", 0.1667, 0.8333, 0.3868], ["Si", 0.0, 0.0, 0.3868], ["Si", 0.1667, 0.3333, 0.3868], ["Si", 0.3333, 0.6667, 0.3868], ["Si", 0.3333, 0.1667, 0.3868], ["Si", 0.5, 0.5, 0.3868], ["Si", 0.6667, 0.8333, 0.3868], ["Si", 0.5, 1.0, 0.3868], ["Si", 0.6667, 0.3333, 0.3868], ["Si", 0.8333, 0.6667, 0.3868], ["Si", 0.8333, 0.1667, 0.3868], ["C", 0.1667, 0.6667, 0.3727], ["C", 0.3333, 0.0, 0.3727], ["C", 0.1667, 0.1667, 0.3727], ["C", 0.3333, 0.5, 0.3727], ["C", 0.5, 0.8333, 0.3727], ["C", 0.5, 0.3333, 0.3727], ["C", 0.6667, 0.6667, 0.3727], ["C", 0.8333, 0.0, 0.3727], ["C", 0.6667, 0.1667, 0.3727], ["C", 0.8333, 0.5, 0.3727], ["C", 0.0, 0.8333, 0.3727], ["C", 0.0, 0.3333, 0.3727], ["H", 0.1667, 0.6667, 0.3488], ["H", 0.3333, 0.0, 0.3488], ["H", 0.1667, 0.1667, 0.3488], ["H", 0.3333, 0.5, 0.3488], ["H", 0.5, 0.8333, 0.3488], ["H", 0.5, 0.3333, 0.3488], ["H", 0.6667, 0.6667, 0.3488], ["H", 0.8333, 0.0, 0.3488], ["H", 0.6667, 0.1667, 0.3488], ["H", 0.8333, 0.5, 0.3488], ["H", 0.0, 0.8333, 0.3488], ["H", 0.0, 0.3333, 0.3488], ["Si", 0.0016, 0.5029, 0.9994], ["Si", 0.1667, 0.8356, 1.0], ["Si", 0.9979, 0.9978, 0.9993], ["Si", 0.1638, 0.3324, 0.0005], ["Si", 0.3308, 0.6664, 0.0012], ["Si", 0.3316, 0.1701, 0.0012], ["Si", 0.4999, 0.5015, 0.0], ["Si", 0.6648, 0.831, 0.0009], ["Si", 0.5029, 0.9994, 0.9998], ["Si", 0.6661, 0.3322, 0.999], ["Si", 0.8377, 0.6678, 0.0002], ["Si", 0.8363, 0.169, 0.9996], ["C", 0.1663, 0.6692, 0.014], ["C", 0.3348, 0.0022, 0.0134], ["C", 0.1625, 0.165, 0.0141], ["C", 0.3317, 0.4991, 0.0142], ["C", 0.4994, 0.8318, 0.0145], ["C", 0.5005, 0.3349, 0.014], ["C", 0.6688, 0.6666, 0.0139], ["C", 0.8325, 0.9994, 0.0132], ["C", 0.6688, 0.1672, 0.0135], ["C", 0.8335, 0.4994, 0.0135], ["C", 0.001, 0.8352, 0.0143], ["C", 0.0003, 0.3359, 0.014], ["Si", 0.1663, 0.6671, 0.0561], ["Si", 0.3336, 0.0003, 0.0558], ["Si", 0.1653, 0.1658, 0.0562], ["Si", 0.3329, 0.4995, 0.0562], ["Si", 0.4999, 0.8331, 0.0563], ["Si", 0.5004, 0.3339, 0.056], ["Si", 0.6669, 0.6662, 0.0561], ["Si", 0.8332, 0.9998, 0.0559], ["Si", 0.6673, 0.167, 0.0557], ["Si", 0.8333, 0.4995, 0.0557], ["Si", 0.0002, 0.8339, 0.0562], ["Si", 0.9999, 0.334, 0.056], ["C", 0.1667, 0.5, 0.0701], ["C", 0.3333, 0.8333, 0.0701], ["C", 0.1667, 1.0, 0.0701], ["C", 0.3333, 0.3333, 0.0701], ["C", 0.5, 0.6667, 0.0701], ["C", 0.5, 0.1667, 0.0701], ["C", 0.6667, 0.5, 0.0701], ["C", 0.8333, 0.8333, 0.0701], ["C", 0.6667, 1.0, 0.0701], ["C", 0.8333, 0.3333, 0.0701], ["C", 0.0, 0.6667, 0.0701], ["C", 0.0, 0.1667, 0.0701], ["Si", 0.1667, 0.5, 0.1124], ["Si", 0.3333, 0.8333, 0.1124], ["Si", 0.1667, 1.0, 0.1124], ["Si", 0.3333, 0.3333, 0.1124], ["Si", 0.5, 0.6667, 0.1124], ["Si", 0.5, 0.1667, 0.1124], ["Si", 0.6667, 0.5, 0.1124], ["Si", 0.8333, 0.8333, 0.1124], ["Si", 0.6667, 1.0, 0.1124], ["Si", 0.8333, 0.3333, 0.1124], ["Si", 0.0, 0.6667, 0.1124], ["Si", 0.0, 0.1667, 0.1124], ["C", 0.1667, 0.6667, 0.1264], ["C", 0.3333, 0.0, 0.1264], ["C", 0.1667, 0.1667, 0.1264], ["C", 0.3333, 0.5, 0.1264], ["C", 0.5, 0.8333, 0.1264], ["C", 0.5, 0.3333, 0.1264], ["C", 0.6667, 0.6667, 0.1264], ["C", 0.8333, 0.0, 0.1264], ["C", 0.6667, 0.1667, 0.1264], ["C", 0.8333, 0.5, 0.1264], ["C", 0.0, 0.8333, 0.1264], ["C", 0.0, 0.3333, 0.1264], ["Si", 0.1667, 0.6667, 0.1686], ["Si", 0.3333, 0.0, 0.1686], ["Si", 0.1667, 0.1667, 0.1686], ["Si", 0.3333, 0.5, 0.1686], ["Si", 0.5, 0.8333, 0.1686], ["Si", 0.5, 0.3333, 0.1686], ["Si", 0.6667, 0.6667, 0.1686], ["Si", 0.8333, 0.0, 0.1686], ["Si", 0.6667, 0.1667, 0.1686], ["Si", 0.8333, 0.5, 0.1686], ["Si", 0.0, 0.8333, 0.1686], ["Si", 0.0, 0.3333, 0.1686], ["C", 1.0, 0.5, 0.1825], ["C", 0.1667, 0.8333, 0.1825], ["C", 0.0, 0.0, 0.1825], ["C", 0.1667, 0.3333, 0.1825], ["C", 0.3333, 0.6667, 0.1825], ["C", 0.3333, 0.1667, 0.1825], ["C", 0.5, 0.5, 0.1825], ["C", 0.6667, 0.8333, 0.1825], ["C", 0.5, 1.0, 0.1825], ["C", 0.6667, 0.3333, 0.1825], ["C", 0.8333, 0.6667, 0.1825], ["C", 0.8333, 0.1667, 0.1825], ["Si", 1.0, 0.5, 0.2247], ["Si", 0.1667, 0.8333, 0.2247], ["Si", 0.0, 0.0, 0.2247], ["Si", 0.1667, 0.3333, 0.2247], ["Si", 0.3333, 0.6667, 0.2247], ["Si", 0.3333, 0.1667, 0.2247], ["Si", 0.5, 0.5, 0.2247], ["Si", 0.6667, 0.8333, 0.2247], ["Si", 0.5, 1.0, 0.2247], ["Si", 0.6667, 0.3333, 0.2247], ["Si", 0.8333, 0.6667, 0.2247], ["Si", 0.8333, 0.1667, 0.2247], ["C", 0.1667, 0.6667, 0.2388], ["C", 0.3333, 0.0, 0.2388], ["C", 0.1667, 0.1667, 0.2388], ["C", 0.3333, 0.5, 0.2388], ["C", 0.5, 0.8333, 0.2388], ["C", 0.5, 0.3333, 0.2388], ["C", 0.6667, 0.6667, 0.2388], ["C", 0.8333, 0.0, 0.2388], ["C", 0.6667, 0.1667, 0.2388], ["C", 0.8333, 0.5, 0.2388], ["C", 0.0, 0.8333, 0.2388], ["C", 0.0, 0.3333, 0.2388], ["H", 0.1667, 0.6667, 0.2627], ["H", 0.3333, 0.0, 0.2627], ["H", 0.1667, 0.1667, 0.2627], ["H", 0.3333, 0.5, 0.2627], ["H", 0.5, 0.8333, 0.2627], ["H", 0.5, 0.3333, 0.2627], ["H", 0.6667, 0.6667, 0.2627], ["H", 0.8333, 0.0, 0.2627], ["H", 0.6667, 0.1667, 0.2627], ["H", 0.8333, 0.5, 0.2627], ["H", 0.0, 0.8333, 0.2627], ["H", 0.0, 0.3333, 0.2627], ["O", 0.2593, 0.7097, 0.905], ["Ti", 0.5071, 0.2348, 0.7781], ["Ti", 0.0145, 0.8479, 0.9378], ["Ti", 0.8832, 0.5149, 0.865], ["Ti", 0.5886, 0.4726, 0.7292], ["La", 0.8944, 0.8669, 0.7412], ["O", 0.6537, 0.8167, 0.9639], ["La", 0.1404, 0.5354, 0.8134], ["O", 0.1594, 0.8431, 0.9631], ["O", 0.9641, 0.2483, 0.7983], ["O", 0.2417, 0.5149, 0.8594], ["Ti", 0.1789, 0.9961, 0.6695], ["Ti", 0.1828, 0.79, 0.7709], ["O", 0.8608, 0.1747, 0.9633], ["N", 0.5737, 0.7995, 0.9074], ["O", 0.8097, 0.1364, 0.6494], ["O", 0.3538, 0.0725, 0.7], ["N", 0.5255, 0.1778, 0.8158], ["N", 0.5948, 0.1302, 0.7593], ["O", 0.1596, 0.3238, 0.9636], ["Ti", 0.4542, 0.0129, 0.7298], ["N", 0.4935, 0.5103, 0.9612], ["O", 0.6796, 0.3994, 0.753], ["O", 0.4748, 0.8645, 0.7013], ["O", 0.089, 0.6017, 0.7695], ["N", 0.1858, 0.8463, 0.6499], ["O", 0.5025, 0.4251, 0.8043], ["O", 0.0444, 0.3821, 0.9112], ["O", 0.4129, 0.3386, 0.7501], ["O", 0.3431, 0.1591, 0.648], ["La", 0.977, 0.3122, 0.6821], ["N", 0.704, 0.0555, 0.8416], ["O", 0.6613, 0.3202, 0.6469], ["La", 0.4027, 0.0643, 0.9312], ["O", 0.8562, 0.6775, 0.9638], ["N", 0.0082, 0.5307, 0.6521], ["La", 0.5187, 0.9158, 0.8016], ["O", 0.5449, 0.6085, 0.8582], ["N", 0.8074, 0.6596, 0.6515], ["O", 0.3274, 0.6633, 0.9644], ["O", 0.1513, 0.9287, 0.9089], ["O", 0.3411, 0.3106, 0.8606], ["O", 0.6609, 0.8911, 0.7579], ["Ti", 0.6279, 0.9642, 0.6727], ["Ti", 0.2476, 0.1555, 0.7289], ["Ti", 0.7532, 0.8938, 0.9271], ["O", 0.0135, 0.5138, 0.9629], ["N", 0.5414, 0.091, 0.8832], ["Ti", 0.3403, 0.3406, 0.938], ["O", 0.4452, 0.8208, 0.857], ["O", 0.0372, 0.0096, 0.6481], ["O", 0.2492, 0.2977, 0.7023], ["O", 0.3352, 0.0754, 0.7562], ["O", 0.9134, 0.2552, 0.7352], ["O", 0.0644, 0.7029, 0.6994], ["Ti", 0.5196, 0.436, 0.8465], ["O", 0.7638, 0.6362, 0.7089], ["O", 0.0911, 0.1265, 0.7544], ["Ti", 0.2057, 0.3391, 0.8794], ["O", 0.5421, 0.3575, 0.6962], ["Ti", 0.4255, 0.5098, 0.7801], ["Ti", 0.4618, 0.6527, 0.9411], ["N", 0.6513, 0.8305, 0.6486], ["Ti", 0.5281, 0.206, 0.6752], ["Ti", 0.741, 0.269, 0.7332], ["Ti", 0.1788, 0.6734, 0.6707], ["La", 0.2109, 0.8263, 0.8679], ["Ti", 0.6635, 0.6851, 0.6717], ["O", 0.1592, 0.2178, 0.914], ["O", 0.4152, 0.6461, 0.8002], ["Ti", 0.3242, 0.4648, 0.6793], ["O", 0.8403, 0.4185, 0.703], ["N", 0.8715, 0.3463, 0.8488], ["Ti", 0.9987, 0.2232, 0.9334], ["O", 0.0497, 0.2081, 0.8581], ["O", 0.2611, 0.8118, 0.8084], ["O", 0.5061, 0.9935, 0.964], ["O", 0.3719, 0.8401, 0.7517], ["O", 0.3242, 0.1835, 0.9648], ["N", 0.6747, 0.4206, 0.8637], ["O", 0.1811, 0.3488, 0.6482], ["Ti", 0.898, 0.1964, 0.8381], ["O", 0.5121, 0.0088, 0.6477], ["O", 0.661, 0.3312, 0.9629], ["Ti", 0.0495, 0.2676, 0.7632], ["Ti", 0.0933, 0.5698, 0.9248], ["O", 0.0949, 0.9954, 0.7075], ["Ti", 0.4189, 0.6499, 0.8786], ["Ti", 0.6103, 0.9681, 0.8781], ["O", 0.4956, 0.519, 0.6485], ["Ti", 0.6424, 0.2227, 0.8505], ["O", 0.0397, 0.8338, 0.7683], ["O", 0.2038, 0.5263, 0.6944], ["O", 0.4613, 0.3076, 0.9167], ["O", 0.573, 0.622, 0.7527], ["O", 0.3265, 0.6653, 0.6471], ["O", 0.4938, 0.5946, 0.7009], ["La", 0.7024, 0.4986, 0.9279], ["O", 0.0185, 0.6494, 0.8407], ["O", 0.7118, 0.8608, 0.7024], ["N", 0.3597, 0.5082, 0.9114], ["O", 0.2226, 0.4218, 0.7709], ["Ti", 0.5535, 0.7801, 0.7286], ["N", 0.6341, 0.1414, 0.701], ["O", 0.8343, 0.0691, 0.9086], ["Ti", 0.8867, 0.5872, 0.684], ["N", 0.9591, 0.5963, 0.9037], ["O", 0.9893, 0.9861, 0.9612], ["O", 0.8418, 0.795, 0.9152]]}, "definitions": "The barrier for holes is the channel's valence edge less the insulator's, and that for electrons is the insulator's conduction edge less the channel's. By our own rule, the glass's valence edge passes over one filled level for every 20 anions, which in oxides usually puts it 0.2 to 0.7 eV under the highest, and with nitrogen can put it further. Its conduction edge passes over up to as many empty levels that are spread over fewer than ten atoms.", "run_times": ["r²SCAN and HSE06 on the channel's crystal (8 atoms): 8 s on 16 vCPUs (Intel Xeon).", "melt, quench and vibrations of the glass with PET-MAD, 6 runs (109 atoms): 1,960 to 2,066 s each on 4 vCPUs (AMD EPYC).", "r²SCAN relaxation of the glass in the DFT code, 6 runs (109 atoms): 260 to 819 s each on 16 vCPUs (AMD EPYC, Intel Xeon).", "levels of the glass in the DFT code, once with HSE06 and twice with dielectric-dependent PBE0, 6 runs (109 atoms): 395 to 1,138 s each on 16 vCPUs (AMD EPYC, Intel Xeon).", "melt and quench of the insulator on the channel with PET-MAD, 10 runs (277 atoms): 1,145 to 2,406 s each on 16 vCPUs (AMD EPYC).", "r²SCAN relaxation of the stack in the DFT code, 10 runs (373 atoms): 278 to 535 s each on 16 vCPUs (AMD EPYC, Intel Xeon)."]}